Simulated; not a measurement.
{"formula": "CuFeCr4Se8", "space_group": "F-43m", "property": "band gap and magnetic moments under pressure", "method": {"name": "r²SCAN, from cells of slightly less and more volume with the shape and atoms relaxed, at 0 K", "program": "dft", "known_error": "In our tests of r²SCAN on nine mostly stiff crystals without moments, the gap's dE/d ln V was on average 1.0 eV from the measured one and its dE/dP 7 meV per GPa, though a soft crystal's error per GPa can be many times that, and those tests say nothing of a magnet's slopes."}, "notes": ["The remaining notes are on the crystal's structure and ground state.", "r²SCAN's large moments can open a gap in a chalcogenide or pnictide of Fe, Co or Ni that is really a metal, as FeSe is, though a real gap may also be over twice as wide.", "r²SCAN can choose the wrong magnetic order, or give one to a crystal that really has none."], "caution": "Some of these results are doubtful; see the notes after them.", "structure": {"cell": {"a": 10.448}, "sites": [["Cu", "4a", 0, 0, 0], ["Fe", "4c", 0.25, 0.25, 0.25], ["Cr", "16e", 0.6271, 0.6271, 0.6271], ["Se", "16e", 0.3826, 0.3826, 0.3826], ["Se", "16e", 0.8671, 0.8671, 0.8671]], "relaxed_in": "r²SCAN", "starting_structure": "a calculated one from the Materials Project"}, "values": {"gap_slope_with_pressure_meV_per_GPa": -28.9, "gap_slope_with_log_volume_eV": 2.26, "least_direct_gap_slope_with_log_volume_eV": null, "log_moment_slope_with_log_volume": 0.55, "hydrostatic_bulk_modulus_GPa": 78.1}, "ground_state": {"method": "r²SCAN", "program": "dft", "energy_above_hull_meV_per_atom": 0, "band_gap_eV": 0.1, "magnetic_order": "ferrimagnetic"}, "notes_on_the_results": {"notes": ["With 1% less and more volume (steps of 0.01 in ln V), and the shape and atoms relaxed, in the same magnetic order, the pressure changes by +0.80 and −0.76 GPa, which is a bulk modulus of 78.1 GPa.", "The r²SCAN gap changes by −23 meV when squeezed and by +22 meV when stretched, so dE/d ln V is 2.26 eV and dE/dP is −28.9 meV per GPa.", "The least direct gap changes by −4 meV when squeezed and by −3 meV when stretched. Those make no single slope. The squeezed side alone gives a dE/d ln V of 0.42 eV and the stretched side −0.25, and neither counts as a result.", "The integral of the spin density's size, which is 1.31 μB per atom, changes by −0.55% when squeezed and by +0.55% when stretched, so d ln m/d ln V is 0.55. The net moment changes by +0.002 and −0.001 μB per formula unit."]}, "run_times": {"this_property": ["r²SCAN relaxation in a fixed cell, 3 runs (14 atoms, 7×7×7 k-mesh, spin-polarised): from 28 s (1 step) to 66 s (3 steps) on 16 vCPUs (AMD EPYC), summing to 2.3 min.", "r²SCAN single point with band energies, 2 runs (14 atoms, 7×7×7 k-mesh, spin-polarised): 26 s (bands at 33 k-points) and 36 s (bands at 48 k-points) on 16 vCPUs (AMD EPYC).", "Together these used 53 vCPU-minutes."]}}